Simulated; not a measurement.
{"formula": "Ca2LaPd9", "space_group": "R-3m", "property": "optical response and colour of a metal", "method": {"name": "r²SCAN", "program": "dft", "known_error": "In our tests on 21 metals, its reflectance near 633 nm missed the measured one by 4 percentage points in the median, but by 19 to 28 in copper, TiN and AuAl₂, and in an earlier test by 38 in VN."}, "notes": ["The spectrum is that of independent particles, without local fields or spin–orbit coupling. The free electrons' damping isn't calculated, but taken as 0.1 eV. The transitions between bands are smeared by 0.1 eV, and their lifetimes, which would smooth peaks and dips, are left out.", "A reflectance is a flat surface's at normal incidence, and the colour is that of its mirror reflection in daylight. They and ε are means over polarisations. The film is free-standing and has that mean ε, and the sunlight is AM1.5G. The sphere is far smaller than the wavelength, and a value for a range is a mean over photon energy.", "r²SCAN misplaces the f levels of La, so the transitions from or to them are unreliable.", "The lowest plasmon is taken as the first energy at which ε₁ rises through zero with an ε₂ under 2, or under 5 if that zero is sharp. The strongest peak of energy loss can lie far higher. Over 8 eV ε₁ often grazes zero, so the plasmon can be many eV wide, and another zero could have counted. Its energy hasn't been tested against measurement."], "values": {"unscreened_plasma_energy_of_free_electrons_eV": 2.93, "least_unscreened_plasma_energy_over_polarisations_eV": 2.23, "polarisation_of_plasmon_and_onset": "across c", "lowest_plasmon_eV": 8.99, "interband_onset_eV": null, "reflectance_percent": {"450 nm": 55, "550 nm": 57, "633 nm": 59, "650 nm": 60}, "permittivity_at_633_nm": {"ε1": -5.0, "ε2": 21}, "interband_ε2": {"0.5 eV": 56, "0.75 eV": 33, "1 eV": 45, "1.25 eV": 33, "1.5 eV": 30, "2 eV": 20, "3 eV": 12, "5 eV": 6.0}, "plasmonic_quality_−ε1/ε2_at_633_nm": 0.23, "colour_CIELAB": {"L*": 80, "a*": 0, "b*": 2, "C*": 2}, "sunlight_absorbed_by_an_opaque_piece_percent": 40, "daylight_through_a_10_nm_film_percent": 24, "width_of_hyperbolic_range_eV": 0.0, "absorption_of_a_small_sphere_in_water_um2_per_um3": {"400 to 700 nm": 17, "700 to 1350 nm": 4.5}, "mean_interband_ε2_from_800_to_2500_nm": 37}, "structure": {"cell": {"a": 5.361, "c": 26.826}, "sites": [["Ca", "6c", 0, 0, 0.1415], ["La", "3a", 0, 0, 0], ["Pd", "3b", 0, 0, 0.5], ["Pd", "6c", 0, 0, 0.3329], ["Pd", "18h", 0.1658, 0.8342, 0.2486]], "relaxed_in": "r²SCAN", "starting_structure": "a calculated one from the Alexandria database"}, "ground_state": {"method": "r²SCAN", "program": "dft", "energy_above_hull_meV_per_atom": 0, "magnetic_order": "none"}, "notes_on_the_results": {"notes": ["The free electrons' plasma energy is 2.93 eV (3.2 across c and 2.2 along c). The plasmon is given for light polarised across c, where the crystal conducts best. That polarisation's ε₁ first rises through zero at 0.73 eV, but with an ε₂ of 36 that is too damped to count as a plasmon. The lowest zero that is sharp, or has little loss, is the plasmon at 8.99 eV.", "Up to 8 eV, the mean ε₂ of the transitions between bands has a local peak of 45 at 1.0 eV. For light polarised across c, the ε₂ of the transitions between bands is already over 1 at 0.3 eV, the lowest energy that is looked at, so no onset is given. A clear window, in which it stays under 1 just above the plasmon, is looked for only where the plasmon lies under 5 eV.", "At 633 nm, depending on the polarisation, it reflects 56% across c and 65% along c, a contrast of 9 points.", "The absorption of a small sphere of it in water has no strong, clear peak between 0.5 and 5 eV, but rises to 86 μm² per μm³ by 5 eV. The sphere's plasmon needs ε₁ near −3.5 and a small ε₂.", "From 0.31 eV to 0.73 eV, ε₁ is negative for one polarisation and positive for another, and that is the widest of several such stretches. But to count as hyperbolic it has to be larger in size than ε₂ in both, and no such range is 0.05 eV wide. Within that stretch it comes nearest at 0.65 eV, where ε is −9.2 + 40i across c and 7.8 + 37i along c."]}, "run_times": {"this_property": ["r²SCAN single point with independent-particle optics (12 atoms, 256 k-points, 230 bands, k·p interpolation between the k-points): 2.9 min on 4 vCPUs (AMD EPYC)."]}}